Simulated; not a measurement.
{"formula": "ScFeNiAl", "space_group": "F-43m", "property": "plasma frequency and Fermi velocity", "method": {"name": "r²SCAN", "program": "The DFT code and BoltzTraP2 26.3.1", "known_error": "In our tests on 28 metals, its plasma frequencies missed the measured ones by 13% in the median and were mostly too high, most of all in the magnets Fe and FeSn, at 1.7 and 2.6 times the measured."}, "notes": ["BoltzTraP2 interpolated the bands from 288 irreducible k-points. The sums over the Fermi surface are at 300 K, without spin–orbit coupling, averaged over magnetic domains. The plasma frequency is Drude's, unscreened. All electrons are taken to have one mean free path λ, which isn't calculated. Correlations that make electrons heavier are left out.", "These are the figures of the magnetic order that is given, and can change much with that order.", "The remaining notes are on the crystal's structure and ground state.", "r²SCAN puts the magnetic metals Cr, Fe and Co too low in energy beside many of their compounds, so one that has been made can seem unstable, most of all where that element is among its competing phases.", "r²SCAN can give a metal moments that are too large, or that the real one lacks, and can choose the wrong order."], "caution": "The crystal's structure or ground state is in some doubt; see the notes after the results.", "structure": {"cell": {"a": 6.076}, "sites": [["Sc", "4a", 0, 0, 0], ["Fe", "4c", 0.25, 0.25, 0.25], ["Ni", "4d", 0.75, 0.75, 0.75], ["Al", "4b", 0.5, 0.5, 0.5]], "relaxed_in": "r²SCAN", "starting_structure": "a calculated one from the Open Quantum Materials Database"}, "values": {"plasma_frequency_eV": 1.85, "rms_fermi_velocity_1e5_m_per_s": 1.81, "resistivity_times_mean_free_path_1e-16_ohm_m2": 29.1}, "ground_state": {"method": "r²SCAN", "program": "dft", "energy_above_hull_meV_per_atom": 148, "magnetic_order": "antiferromagnetic"}, "notes_on_the_results": {"notes": ["On their own k-mesh, these sums have 0.56 states per eV and atom at the Fermi level.", "The remaining notes are on the crystal's structure and ground state.", "In its magnetic order, a distortion strains the crystal by up to 1.7%, which is averaged out in the structure that is given."]}, "run_times": {"this_property": ["r²SCAN single point with band energies, 5 runs (16 atoms, 1,024 k-points, spin-polarised): from 50 s (bands at 46 k-points) to 2.2 min (bands at 320 k-points) on 16 vCPUs, summing to 7.3 min.", "BoltzTraP2, band interpolation and Boltzmann transport, 3 runs (16 atoms, 20 bands): from 6 s (288 irreducible k-points) to 7 s (100 irreducible k-points) on 4 vCPUs (Intel Xeon), summing to 20 s.", "Together these used 2.0 vCPU-hours."]}}